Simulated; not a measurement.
{"material": "amorphous NbTbO₄ on GaN", "family": "amorphous insulators on GaN and silicon carbide", "design": {"channel": "GaN", "host": "Nb", "guest": "Tb", "share": 0.5, "nitrogen": 0}, "what": "one periodic stack of amorphous NbTbO₄ and GaN(0001), with two interfaces", "formula": "Ga120Nb17Tb17H18N120O77", "method": "Quenched from the melt with the learned potential PET-MAD, and partly relaxed in r²SCAN (our DFT code) with the channel's inner planes held. The barriers use this stack's line-up, HSE06 edges for the channel, and dielectric-dependent PBE0 edges for the vibrating glass. The channel is two mirrored halves, whose backs are capped with hydrogen and face each other across a gap.", "check_against_measurements": {"summary": "Barriers for holes were compared with 18 photoemission values from three groups, mostly of simple oxides on GaN. A change of insulator within one group's values was 0.63 eV off, against 1.03 eV for predicting no change, but among the metal oxides alone it was hardly better than predicting no change. Barriers for electrons failed the same check (1.6 eV off, no better than no change), and oxynitrides, the interface's own dipole and the other properties are unchecked.", "properties": {"barrier for holes": {"bar": "missed, with an error in a change of 0.63 eV, where 0.5 was allowed and predicting no change gives 1.03", "least_change_taken_as_resolved": "0.65 eV"}}, "failed": {"barrier for electrons": "an error in a change of 1.63 eV, against a bar of 0.50 and 1.60 for predicting no change"}}, "known_limit": "Against 12 measured cases on GaN and SiC, ten of this method's conduction edges were within about 0.8 eV, as often high as low. MgO's was about 3 eV too low, and that of an oxide of Al and Ti 1.5 eV too high. So a change in the barrier for electrons between insulators was no better than predicting none. Where our DFT code holds a lanthanide's 4f shell in the core, it uses pslibrary's PAW files with an added f projector. That projector was set by agreement with VASP, so a repeat in VASP isn't wholly independent.", "caveats": ["The learned potential treated Tb as Y. DFT has Tb with its 4f shell in the core, so the edges leave out any 4f levels.", "By our own rule, a cell is partly crystallised if its cations' strongest Bragg peak is over half a perfect crystal's. Glassy ones have 0.15 to 0.4 of it, and some lie between.", "The hybrid's gaps of these glasses can miss those of real films by about 2 eV either way. Silica's is 9.9 eV against a measured 8.9 (Afanas'ev and Stesmans, 2000), and MgO's barriers on GaN are 2.3 eV for holes and 0.1 for electrons, against a measured 1.2 and 2.8 (Supardan and colleagues, 2019)."], "quench_ps": 13.8, "partly_crystallised": false, "strongest_bragg_peak_of_the_cations": 0.238, "barriers_ev": {"electrons": 1.005, "holes": 1.249}, "r2scan_gap_at_one_k_point_ev": 1.947, "largest_force_left_ev_angstrom": 0.038, "structure_from_learned_potential": {"lattice_angstrom": [[9.567, 5.524, 0.0], [-9.567, 5.524, 0.0], [0.0, 0.0, 48.069]], "sites_fractional": [["Ga", 0.0037, 0.5062, 0.5815], ["Ga", 0.1635, 0.8344, 0.5861], ["Ga", 0.0014, 0.0041, 0.5854], ["Ga", 0.1556, 0.3336, 0.5857], ["Ga", 0.336, 0.6728, 0.5813], ["Ga", 0.327, 0.1719, 0.5853], ["Ga", 0.4956, 0.4996, 0.5853], ["Ga", 0.6682, 0.8357, 0.5809], ["Ga", 0.4942, 0.0071, 0.5834], ["Ga", 0.6658, 0.336, 0.5854], ["Ga", 0.829, 0.6693, 0.5835], ["Ga", 0.8248, 0.1594, 0.5832], ["N", 0.1687, 0.6735, 0.5694], ["N", 0.3247, 0.0025, 0.5713], ["N", 0.1634, 0.1714, 0.5706], ["N", 0.3292, 0.4998, 0.5718], ["N", 0.5024, 0.8416, 0.57], ["N", 0.4986, 0.3358, 0.5716], ["N", 0.6605, 0.6641, 0.5698], ["N", 0.836, 0.0003, 0.5697], ["N", 0.6626, 0.1696, 0.5699], ["N", 0.8325, 0.5036, 0.5712], ["N", 0.9985, 0.8346, 0.5714], ["N", 0.991, 0.3323, 0.5701], ["Ga", 0.1668, 0.6684, 0.5292], ["Ga", 0.3314, 0.0002, 0.5304], ["Ga", 0.1663, 0.1672, 0.5303], ["Ga", 0.3326, 0.4988, 0.5303], ["Ga", 0.5006, 0.8352, 0.5293], ["Ga", 0.4998, 0.3333, 0.5305], ["Ga", 0.6656, 0.6654, 0.5295], ["Ga", 0.835, 0.0007, 0.5294], ["Ga", 0.6663, 0.1674, 0.5298], ["Ga", 0.8325, 0.4999, 0.53], ["Ga", 0.0005, 0.834, 0.5305], ["Ga", 0.9991, 0.3326, 0.5297], ["N", 0.0, 0.5, 0.5163], ["N", 0.1667, 0.8333, 0.5163], ["N", 0.0, 0.0, 0.5163], ["N", 0.1667, 0.3333, 0.5163], ["N", 0.3333, 0.6667, 0.5163], ["N", 0.3333, 0.1667, 0.5163], ["N", 0.5, 0.5, 0.5163], ["N", 0.6667, 0.8333, 0.5163], ["N", 0.5, 0.0, 0.5163], ["N", 0.6667, 0.3333, 0.5163], ["N", 0.8333, 0.6667, 0.5163], ["N", 0.8333, 0.1667, 0.5163], ["Ga", 0.0, 0.5, 0.4756], ["Ga", 0.1667, 0.8333, 0.4756], ["Ga", 0.0, 0.0, 0.4756], ["Ga", 0.1667, 0.3333, 0.4756], ["Ga", 0.3333, 0.6667, 0.4756], ["Ga", 0.3333, 0.1667, 0.4756], ["Ga", 0.5, 0.5, 0.4756], ["Ga", 0.6667, 0.8333, 0.4756], ["Ga", 0.5, 0.0, 0.4756], ["Ga", 0.6667, 0.3333, 0.4756], ["Ga", 0.8333, 0.6667, 0.4756], ["Ga", 0.8333, 0.1667, 0.4756], ["N", 0.1667, 0.6667, 0.4623], ["N", 0.3333, 1.0, 0.4623], ["N", 0.1667, 0.1667, 0.4623], ["N", 0.3333, 0.5, 0.4623], ["N", 0.5, 0.8333, 0.4623], ["N", 0.5, 0.3333, 0.4623], ["N", 0.6667, 0.6667, 0.4623], ["N", 0.8333, 1.0, 0.4623], ["N", 0.6667, 0.1667, 0.4623], ["N", 0.8333, 0.5, 0.4623], ["N", 0.0, 0.8333, 0.4623], ["N", 1.0, 0.3333, 0.4623], ["Ga", 0.1667, 0.6667, 0.4216], ["Ga", 0.3333, 1.0, 0.4216], ["Ga", 0.1667, 0.1667, 0.4216], ["Ga", 0.3333, 0.5, 0.4216], ["Ga", 0.5, 0.8333, 0.4216], ["Ga", 0.5, 0.3333, 0.4216], ["Ga", 0.6667, 0.6667, 0.4216], ["Ga", 0.8333, 1.0, 0.4216], ["Ga", 0.6667, 0.1667, 0.4216], ["Ga", 0.8333, 0.5, 0.4216], ["Ga", 0.0, 0.8333, 0.4216], ["Ga", 1.0, 0.3333, 0.4216], ["N", 0.0, 0.5, 0.4083], ["N", 0.1667, 0.8333, 0.4083], ["N", 0.0, 0.0, 0.4083], ["N", 0.1667, 0.3333, 0.4083], ["N", 0.3333, 0.6667, 0.4083], ["N", 0.3333, 0.1667, 0.4083], ["N", 0.5, 0.5, 0.4083], ["N", 0.6667, 0.8333, 0.4083], ["N", 0.5, 0.0, 0.4083], ["N", 0.6667, 0.3333, 0.4083], ["N", 0.8333, 0.6667, 0.4083], ["N", 0.8333, 0.1667, 0.4083], ["Ga", 0.0, 0.5, 0.3676], ["Ga", 0.1667, 0.8333, 0.3676], ["Ga", 0.0, 0.0, 0.3676], ["Ga", 0.1667, 0.3333, 0.3676], ["Ga", 0.3333, 0.6667, 0.3676], ["Ga", 0.3333, 0.1667, 0.3676], ["Ga", 0.5, 0.5, 0.3676], ["Ga", 0.6667, 0.8333, 0.3676], ["Ga", 0.5, 0.0, 0.3676], ["Ga", 0.6667, 0.3333, 0.3676], ["Ga", 0.8333, 0.6667, 0.3676], ["Ga", 0.8333, 0.1667, 0.3676], ["N", 0.1667, 0.6667, 0.3543], ["N", 0.3333, 1.0, 0.3543], ["N", 0.1667, 0.1667, 0.3543], ["N", 0.3333, 0.5, 0.3543], ["N", 0.5, 0.8333, 0.3543], ["N", 0.5, 0.3333, 0.3543], ["N", 0.6667, 0.6667, 0.3543], ["N", 0.8333, 1.0, 0.3543], ["N", 0.6667, 0.1667, 0.3543], ["N", 0.8333, 0.5, 0.3543], ["N", 0.0, 0.8333, 0.3543], ["N", 1.0, 0.3333, 0.3543], ["H", 0.3333, 1.0, 0.333], ["H", 0.1667, 0.1667, 0.333], ["H", 0.3333, 0.5, 0.333], ["H", 0.5, 0.8333, 0.333], ["H", 0.6667, 0.6667, 0.333], ["H", 0.6667, 0.1667, 0.333], ["H", 0.8333, 0.5, 0.333], ["H", 0.0, 0.8333, 0.333], ["H", 1.0, 0.3333, 0.333], ["Ga", 0.0036, 0.5076, 0.9995], ["Ga", 0.1689, 0.8361, 0.0011], ["Ga", 0.0005, 0.9971, 0.9988], ["Ga", 0.1708, 0.3302, 0.9999], ["Ga", 0.3353, 0.6661, 0.9985], ["Ga", 0.3352, 0.1666, 0.9991], ["Ga", 0.4974, 0.4942, 0.999], ["Ga", 0.6665, 0.8311, 0.0065], ["Ga", 0.4961, 0.9967, 0.9956], ["Ga", 0.6695, 0.3354, 0.0011], ["Ga", 0.8367, 0.6665, 0.9978], ["Ga", 0.8361, 0.1669, 0.006], ["N", 0.1728, 0.6702, 0.0138], ["N", 0.3388, 0.0032, 0.0132], ["N", 0.1683, 0.1637, 0.0134], ["N", 0.3354, 0.5, 0.0132], ["N", 0.5011, 0.835, 0.0125], ["N", 0.501, 0.3316, 0.0139], ["N", 0.6658, 0.6633, 0.0123], ["N", 0.8324, 0.9986, 0.0146], ["N", 0.6654, 0.1626, 0.0118], ["N", 0.8349, 0.4998, 0.0137], ["N", 0.9989, 0.8329, 0.0137], ["N", 0.0027, 0.3353, 0.0127], ["Ga", 0.1679, 0.6676, 0.0539], ["Ga", 0.3342, 0.0009, 0.0535], ["Ga", 0.1675, 0.1661, 0.0536], ["Ga", 0.3341, 0.5004, 0.0535], ["Ga", 0.4979, 0.8337, 0.0539], ["Ga", 0.4991, 0.3326, 0.054], ["Ga", 0.6667, 0.6638, 0.054], ["Ga", 0.8349, 0.9999, 0.0556], ["Ga", 0.6642, 0.1655, 0.0539], ["Ga", 0.834, 0.5005, 0.0538], ["Ga", 0.9998, 0.8331, 0.0537], ["Ga", 0.0024, 0.3358, 0.0542], ["N", 0.0, 0.5, 0.0673], ["N", 0.1667, 0.8333, 0.0673], ["N", 0.0, 0.0, 0.0673], ["N", 0.1667, 0.3333, 0.0673], ["N", 0.3333, 0.6667, 0.0673], ["N", 0.3333, 0.1667, 0.0673], ["N", 0.5, 0.5, 0.0673], ["N", 0.6667, 0.8333, 0.0673], ["N", 0.5, 0.0, 0.0673], ["N", 0.6667, 0.3333, 0.0673], ["N", 0.8333, 0.6667, 0.0673], ["N", 0.8333, 0.1667, 0.0673], ["Ga", 0.0, 0.5, 0.1081], ["Ga", 0.1667, 0.8333, 0.1081], ["Ga", 0.0, 0.0, 0.1081], ["Ga", 0.1667, 0.3333, 0.1081], ["Ga", 0.3333, 0.6667, 0.1081], ["Ga", 0.3333, 0.1667, 0.1081], ["Ga", 0.5, 0.5, 0.1081], ["Ga", 0.6667, 0.8333, 0.1081], ["Ga", 0.5, 0.0, 0.1081], ["Ga", 0.6667, 0.3333, 0.1081], ["Ga", 0.8333, 0.6667, 0.1081], ["Ga", 0.8333, 0.1667, 0.1081], ["N", 0.1667, 0.6667, 0.1214], ["N", 0.3333, 1.0, 0.1214], ["N", 0.1667, 0.1667, 0.1214], ["N", 0.3333, 0.5, 0.1214], ["N", 0.5, 0.8333, 0.1214], ["N", 0.5, 0.3333, 0.1214], ["N", 0.6667, 0.6667, 0.1214], ["N", 0.8333, 1.0, 0.1214], ["N", 0.6667, 0.1667, 0.1214], ["N", 0.8333, 0.5, 0.1214], ["N", 0.0, 0.8333, 0.1214], ["N", 1.0, 0.3333, 0.1214], ["Ga", 0.1667, 0.6667, 0.1621], ["Ga", 0.3333, 1.0, 0.1621], ["Ga", 0.1667, 0.1667, 0.1621], ["Ga", 0.3333, 0.5, 0.1621], ["Ga", 0.5, 0.8333, 0.1621], ["Ga", 0.5, 0.3333, 0.1621], ["Ga", 0.6667, 0.6667, 0.1621], ["Ga", 0.8333, 1.0, 0.1621], ["Ga", 0.6667, 0.1667, 0.1621], ["Ga", 0.8333, 0.5, 0.1621], ["Ga", 0.0, 0.8333, 0.1621], ["Ga", 1.0, 0.3333, 0.1621], ["N", 0.0, 0.5, 0.1754], ["N", 0.1667, 0.8333, 0.1754], ["N", 0.0, 0.0, 0.1754], ["N", 0.1667, 0.3333, 0.1754], ["N", 0.3333, 0.6667, 0.1754], ["N", 0.3333, 0.1667, 0.1754], ["N", 0.5, 0.5, 0.1754], ["N", 0.6667, 0.8333, 0.1754], ["N", 0.5, 0.0, 0.1754], ["N", 0.6667, 0.3333, 0.1754], ["N", 0.8333, 0.6667, 0.1754], ["N", 0.8333, 0.1667, 0.1754], ["Ga", 0.0, 0.5, 0.2161], ["Ga", 0.1667, 0.8333, 0.2161], ["Ga", 0.0, 0.0, 0.2161], ["Ga", 0.1667, 0.3333, 0.2161], ["Ga", 0.3333, 0.6667, 0.2161], ["Ga", 0.3333, 0.1667, 0.2161], ["Ga", 0.5, 0.5, 0.2161], ["Ga", 0.6667, 0.8333, 0.2161], ["Ga", 0.5, 0.0, 0.2161], ["Ga", 0.6667, 0.3333, 0.2161], ["Ga", 0.8333, 0.6667, 0.2161], ["Ga", 0.8333, 0.1667, 0.2161], ["N", 0.1667, 0.6667, 0.2294], ["N", 0.3333, 1.0, 0.2294], ["N", 0.1667, 0.1667, 0.2294], ["N", 0.3333, 0.5, 0.2294], ["N", 0.5, 0.8333, 0.2294], ["N", 0.5, 0.3333, 0.2294], ["N", 0.6667, 0.6667, 0.2294], ["N", 0.8333, 1.0, 0.2294], ["N", 0.6667, 0.1667, 0.2294], ["N", 0.8333, 0.5, 0.2294], ["N", 0.0, 0.8333, 0.2294], ["N", 1.0, 0.3333, 0.2294], ["H", 0.3333, 1.0, 0.2507], ["H", 0.1667, 0.1667, 0.2507], ["H", 0.3333, 0.5, 0.2507], ["H", 0.5, 0.8333, 0.2507], ["H", 0.6667, 0.6667, 0.2507], ["H", 0.6667, 0.1667, 0.2507], ["H", 0.8333, 0.5, 0.2507], ["H", 0.0, 0.8333, 0.2507], ["H", 1.0, 0.3333, 0.2507], ["Tb", 0.863, 0.5463, 0.7952], ["Nb", 0.2624, 0.4468, 0.8761], ["O", 0.6753, 0.3356, 0.6239], ["O", 0.7419, 0.6632, 0.7977], ["O", 0.5079, 0.3955, 0.81], ["O", 0.9942, 0.6265, 0.7572], ["O", 0.1736, 0.8654, 0.9638], ["O", 0.3414, 0.7045, 0.6195], ["O", 0.0316, 0.5404, 0.9627], ["O", 0.9618, 0.3988, 0.7258], ["O", 0.6711, 0.6419, 0.855], ["Nb", 0.8273, 0.079, 0.7692], ["O", 0.9458, 0.2571, 0.7827], ["Tb", 0.7511, 0.2085, 0.7077], ["O", 0.2509, 0.3117, 0.8989], ["O", 0.0162, 0.5239, 0.9074], ["Nb", 0.5631, 0.5728, 0.8209], ["O", 0.1819, 0.6315, 0.7174], ["O", 0.1684, 0.1389, 0.733], ["O", 0.25, 0.4203, 0.7569], ["O", 0.4707, 0.9726, 0.9579], ["O", 0.6855, 0.3781, 0.7686], ["Tb", 0.5032, 0.8134, 0.7721], ["O", 0.4324, 0.2813, 0.7457], ["O", 0.2452, 0.9084, 0.7324], ["O", 0.2746, 0.7472, 0.7753], ["O", 0.5125, 0.5198, 0.6253], ["Nb", 0.3606, 0.8395, 0.7099], ["O", 0.3482, 0.8324, 0.6713], ["O", 0.7355, 0.2998, 0.909], ["Nb", 0.6496, 0.6781, 0.6431], ["O", 0.5945, 0.4574, 0.9088], ["O", 0.4589, 0.7552, 0.7271], ["O", 0.9873, 0.2642, 0.9203], ["O", 0.4914, 0.6683, 0.8025], ["O", 0.0236, 0.0061, 0.6234], ["O", 0.9779, 0.8637, 0.7366], ["O", 0.7061, 0.3878, 0.7088], ["O", 0.8738, 0.715, 0.9009], ["Tb", 0.5984, 0.9538, 0.6449], ["Nb", 0.5994, 0.1485, 0.8828], ["O", 0.58, 0.7636, 0.6695], ["O", 0.0248, 0.8165, 0.7912], ["Tb", 0.487, 0.1832, 0.6475], ["O", 0.1454, 0.8051, 0.6258], ["Nb", 0.1961, 0.8628, 0.7716], ["O", 0.9176, 0.9863, 0.7855], ["O", 0.6709, 0.8291, 0.6198], ["O", 0.3472, 0.1724, 0.9594], ["O", 0.037, 0.5156, 0.8059], ["Nb", 0.1488, 0.0056, 0.7046], ["Tb", 0.1113, 0.1521, 0.9338], ["O", 0.8211, 0.0897, 0.7318], ["Tb", 0.9278, 0.3203, 0.826], ["Nb", 0.6167, 0.4245, 0.7372], ["O", 0.9431, 0.2755, 0.6783], ["Nb", 0.2979, 0.3374, 0.7306], ["O", 0.4919, 0.4969, 0.7191], ["O", 0.0713, 0.3828, 0.8645], ["O", 0.2057, 0.3519, 0.6979], ["O", 0.8104, 0.686, 0.6219], ["Tb", 0.9499, 0.6278, 0.7136], ["O", 0.4627, 0.1562, 0.9136], ["O", 0.4756, 0.0178, 0.6214], ["Nb", 0.5288, 0.3305, 0.9401], ["O", 0.5162, 0.0121, 0.7155], ["Tb", 0.1686, 0.4947, 0.9395], ["O", 0.9716, 0.0202, 0.9635], ["O", 0.0852, 0.8184, 0.6888], ["O", 0.1151, 0.3179, 0.6224], ["O", 0.0389, 0.5236, 0.6201], ["O", 0.6524, 0.0339, 0.7847], ["O", 0.6277, 0.7458, 0.9124], ["O", 0.1796, 0.3324, 0.9624], ["Nb", 0.0896, 0.4481, 0.6939], ["O", 0.5162, 0.1509, 0.8501], ["O", 0.7872, 0.1253, 0.6205], ["O", 0.7649, 0.6883, 0.6752], ["O", 0.2764, 0.8212, 0.917], ["O", 0.3161, 0.5916, 0.9016], ["Tb", 0.6349, 0.7206, 0.7119], ["O", 0.4971, 0.452, 0.9616], ["Tb", 0.1562, 0.1956, 0.649], ["Tb", 0.8613, 0.3229, 0.6407], ["O", 0.9984, 0.5393, 0.6734], ["O", 0.3032, 0.1242, 0.6827], ["O", 0.334, 0.0148, 0.7888], ["O", 0.7922, 0.2131, 0.8659], ["O", 0.705, 0.8334, 0.7557], ["Tb", 0.5463, 0.2202, 0.805], ["O", 0.6591, 0.1543, 0.6669], ["O", 0.2363, 0.5547, 0.6661], ["O", 0.3939, 0.495, 0.8484], ["O", 0.6566, 0.3231, 0.9626], ["O", 0.1584, 0.9895, 0.9187], ["Tb", 0.9839, 0.83, 0.6496], ["O", 0.8434, 0.6627, 0.9612], ["O", 0.3272, 0.1976, 0.6235], ["O", 0.355, 0.6624, 0.9609], ["O", 0.758, 0.3526, 0.8196], ["Nb", 0.1929, 0.6613, 0.6424], ["Tb", 0.0057, 0.699, 0.9344], ["Nb", 0.6911, 0.6435, 0.8946], ["O", 0.5584, 0.9766, 0.8933], ["Nb", 0.8654, 0.8115, 0.7678], ["O", 0.7494, 0.627, 0.7393], ["Tb", 0.4663, 0.8019, 0.9249], ["Nb", 0.3073, 0.983, 0.934], ["O", 0.0241, 0.016, 0.6803], ["Tb", 0.1072, 0.5108, 0.7631], ["Nb", 0.9137, 0.3395, 0.8965]]}, "structure_after_r2scan": {"lattice_angstrom": [[9.567, 5.524, 0.0], [-9.567, 5.524, 0.0], [0.0, 0.0, 48.069]], "sites_fractional": [["Ga", 0.0029, 0.5055, 0.5806], ["Ga", 0.164, 0.8309, 0.5858], ["Ga", 0.002, 0.0017, 0.5858], ["Ga", 0.1524, 0.3299, 0.5846], ["Ga", 0.3348, 0.6697, 0.5812], ["Ga", 0.3293, 0.1709, 0.5857], ["Ga", 0.4967, 0.4977, 0.5851], ["Ga", 0.6671, 0.8344, 0.5818], ["Ga", 0.4962, 0.005, 0.5847], ["Ga", 0.6711, 0.3365, 0.5843], ["Ga", 0.8292, 0.6692, 0.5835], ["Ga", 0.8231, 0.1546, 0.5829], ["N", 0.1694, 0.6721, 0.5689], ["N", 0.3269, 0.001, 0.572], ["N", 0.1645, 0.169, 0.5708], ["N", 0.3286, 0.4965, 0.5718], ["N", 0.5019, 0.8399, 0.5703], ["N", 0.5004, 0.3343, 0.5715], ["N", 0.6603, 0.6638, 0.57], ["N", 0.8361, 0.9963, 0.5698], ["N", 0.662, 0.1664, 0.5697], ["N", 0.8341, 0.5057, 0.5703], ["N", 1.0, 0.8337, 0.5714], ["N", 0.9884, 0.3302, 0.5695], ["Ga", 0.1671, 0.6684, 0.529], ["Ga", 0.3321, 0.0001, 0.5308], ["Ga", 0.1664, 0.1666, 0.5304], ["Ga", 0.3327, 0.4985, 0.5303], ["Ga", 0.5008, 0.8355, 0.5296], ["Ga", 0.4999, 0.3332, 0.5306], ["Ga", 0.6656, 0.6657, 0.5296], ["Ga", 0.8349, 0.9999, 0.5296], ["Ga", 0.6659, 0.1667, 0.5298], ["Ga", 0.8328, 0.5006, 0.5297], ["Ga", 0.0006, 0.8339, 0.5305], ["Ga", 0.9984, 0.3323, 0.5295], ["N", 0.0, 0.5, 0.5163], ["N", 0.1667, 0.8333, 0.5163], ["N", 0.0, 0.0, 0.5163], ["N", 0.1667, 0.3333, 0.5163], ["N", 0.3333, 0.6667, 0.5163], ["N", 0.3333, 0.1667, 0.5163], ["N", 0.5, 0.5, 0.5163], ["N", 0.6667, 0.8333, 0.5163], ["N", 0.5, 0.0, 0.5163], ["N", 0.6667, 0.3333, 0.5163], ["N", 0.8333, 0.6667, 0.5163], ["N", 0.8333, 0.1667, 0.5163], ["Ga", 0.0, 0.5, 0.4756], ["Ga", 0.1667, 0.8333, 0.4756], ["Ga", 0.0, 0.0, 0.4756], ["Ga", 0.1667, 0.3333, 0.4756], ["Ga", 0.3333, 0.6667, 0.4756], ["Ga", 0.3333, 0.1667, 0.4756], ["Ga", 0.5, 0.5, 0.4756], ["Ga", 0.6667, 0.8333, 0.4756], ["Ga", 0.5, 0.0, 0.4756], ["Ga", 0.6667, 0.3333, 0.4756], ["Ga", 0.8333, 0.6667, 0.4756], ["Ga", 0.8333, 0.1667, 0.4756], ["N", 0.1667, 0.6667, 0.4623], ["N", 0.3333, 1.0, 0.4623], ["N", 0.1667, 0.1667, 0.4623], ["N", 0.3333, 0.5, 0.4623], ["N", 0.5, 0.8333, 0.4623], ["N", 0.5, 0.3333, 0.4623], ["N", 0.6667, 0.6667, 0.4623], ["N", 0.8333, 1.0, 0.4623], ["N", 0.6667, 0.1667, 0.4623], ["N", 0.8333, 0.5, 0.4623], ["N", 0.0, 0.8333, 0.4623], ["N", 1.0, 0.3333, 0.4623], ["Ga", 0.1667, 0.6667, 0.4216], ["Ga", 0.3333, 1.0, 0.4216], ["Ga", 0.1667, 0.1667, 0.4216], ["Ga", 0.3333, 0.5, 0.4216], ["Ga", 0.5, 0.8333, 0.4216], ["Ga", 0.5, 0.3333, 0.4216], ["Ga", 0.6667, 0.6667, 0.4216], ["Ga", 0.8333, 1.0, 0.4216], ["Ga", 0.6667, 0.1667, 0.4216], ["Ga", 0.8333, 0.5, 0.4216], ["Ga", 0.0, 0.8333, 0.4216], ["Ga", 1.0, 0.3333, 0.4216], ["N", 0.0, 0.5, 0.4083], ["N", 0.1667, 0.8333, 0.4083], ["N", 0.0, 0.0, 0.4083], ["N", 0.1667, 0.3333, 0.4083], ["N", 0.3333, 0.6667, 0.4083], ["N", 0.3333, 0.1667, 0.4083], ["N", 0.5, 0.5, 0.4083], ["N", 0.6667, 0.8333, 0.4083], ["N", 0.5, 0.0, 0.4083], ["N", 0.6667, 0.3333, 0.4083], ["N", 0.8333, 0.6667, 0.4083], ["N", 0.8333, 0.1667, 0.4083], ["Ga", 0.0, 0.5, 0.3676], ["Ga", 0.1667, 0.8333, 0.3676], ["Ga", 0.0, 0.0, 0.3676], ["Ga", 0.1667, 0.3333, 0.3676], ["Ga", 0.3333, 0.6667, 0.3676], ["Ga", 0.3333, 0.1667, 0.3676], ["Ga", 0.5, 0.5, 0.3676], ["Ga", 0.6667, 0.8333, 0.3676], ["Ga", 0.5, 0.0, 0.3676], ["Ga", 0.6667, 0.3333, 0.3676], ["Ga", 0.8333, 0.6667, 0.3676], ["Ga", 0.8333, 0.1667, 0.3676], ["N", 0.1667, 0.6667, 0.3543], ["N", 0.3333, 1.0, 0.3543], ["N", 0.1667, 0.1667, 0.3543], ["N", 0.3333, 0.5, 0.3543], ["N", 0.5, 0.8333, 0.3543], ["N", 0.5, 0.3333, 0.3543], ["N", 0.6667, 0.6667, 0.3543], ["N", 0.8333, 1.0, 0.3543], ["N", 0.6667, 0.1667, 0.3543], ["N", 0.8333, 0.5, 0.3543], ["N", 0.0, 0.8333, 0.3543], ["N", 1.0, 0.3333, 0.3543], ["H", 0.3333, 1.0, 0.333], ["H", 0.1667, 0.1667, 0.333], ["H", 0.3333, 0.5, 0.333], ["H", 0.5, 0.8333, 0.333], ["H", 0.6667, 0.6667, 0.333], ["H", 0.6667, 0.1667, 0.333], ["H", 0.8333, 0.5, 0.333], ["H", 0.0, 0.8333, 0.333], ["H", 1.0, 0.3333, 0.333], ["Ga", 0.0053, 0.5065, 0.9991], ["Ga", 0.1702, 0.8362, 0.0007], ["Ga", 0.0006, 0.9963, 0.9988], ["Ga", 0.1715, 0.3296, 0.0003], ["Ga", 0.3368, 0.6657, 0.9985], ["Ga", 0.3359, 0.1659, 0.9988], ["Ga", 0.4978, 0.494, 0.9984], ["Ga", 0.6676, 0.8307, 0.0065], ["Ga", 0.4976, 0.9961, 0.996], ["Ga", 0.6702, 0.3352, 0.0006], ["Ga", 0.8389, 0.6664, 0.9971], ["Ga", 0.8365, 0.1668, 0.006], ["N", 0.1738, 0.6701, 0.0135], ["N", 0.3399, 0.0032, 0.013], ["N", 0.1692, 0.1627, 0.0134], ["N", 0.3367, 0.4997, 0.0133], ["N", 0.5019, 0.8346, 0.0128], ["N", 0.5017, 0.3314, 0.0135], ["N", 0.6674, 0.6626, 0.0119], ["N", 0.8337, 0.9988, 0.0145], ["N", 0.666, 0.1629, 0.0119], ["N", 0.8363, 0.4991, 0.0132], ["N", 0.0004, 0.8322, 0.0135], ["N", 0.0036, 0.3348, 0.0128], ["Ga", 0.1679, 0.6676, 0.0537], ["Ga", 0.3341, 0.001, 0.0534], ["Ga", 0.1677, 0.1659, 0.0536], ["Ga", 0.3343, 0.5005, 0.0535], ["Ga", 0.4979, 0.8336, 0.054], ["Ga", 0.4992, 0.3325, 0.0537], ["Ga", 0.6669, 0.6634, 0.0538], ["Ga", 0.835, 1.0, 0.0555], ["Ga", 0.6641, 0.1657, 0.0538], ["Ga", 0.8342, 0.5005, 0.0535], ["Ga", 1.0, 0.8329, 0.0535], ["Ga", 0.0026, 0.336, 0.0542], ["N", 0.0, 0.5, 0.0673], ["N", 0.1667, 0.8333, 0.0673], ["N", 0.0, 0.0, 0.0673], ["N", 0.1667, 0.3333, 0.0673], ["N", 0.3333, 0.6667, 0.0673], ["N", 0.3333, 0.1667, 0.0673], ["N", 0.5, 0.5, 0.0673], ["N", 0.6667, 0.8333, 0.0673], ["N", 0.5, 0.0, 0.0673], ["N", 0.6667, 0.3333, 0.0673], ["N", 0.8333, 0.6667, 0.0673], ["N", 0.8333, 0.1667, 0.0673], ["Ga", 0.0, 0.5, 0.1081], ["Ga", 0.1667, 0.8333, 0.1081], ["Ga", 0.0, 0.0, 0.1081], ["Ga", 0.1667, 0.3333, 0.1081], ["Ga", 0.3333, 0.6667, 0.1081], ["Ga", 0.3333, 0.1667, 0.1081], ["Ga", 0.5, 0.5, 0.1081], ["Ga", 0.6667, 0.8333, 0.1081], ["Ga", 0.5, 0.0, 0.1081], ["Ga", 0.6667, 0.3333, 0.1081], ["Ga", 0.8333, 0.6667, 0.1081], ["Ga", 0.8333, 0.1667, 0.1081], ["N", 0.1667, 0.6667, 0.1214], ["N", 0.3333, 1.0, 0.1214], ["N", 0.1667, 0.1667, 0.1214], ["N", 0.3333, 0.5, 0.1214], ["N", 0.5, 0.8333, 0.1214], ["N", 0.5, 0.3333, 0.1214], ["N", 0.6667, 0.6667, 0.1214], ["N", 0.8333, 1.0, 0.1214], ["N", 0.6667, 0.1667, 0.1214], ["N", 0.8333, 0.5, 0.1214], ["N", 0.0, 0.8333, 0.1214], ["N", 1.0, 0.3333, 0.1214], ["Ga", 0.1667, 0.6667, 0.1621], ["Ga", 0.3333, 1.0, 0.1621], ["Ga", 0.1667, 0.1667, 0.1621], ["Ga", 0.3333, 0.5, 0.1621], ["Ga", 0.5, 0.8333, 0.1621], ["Ga", 0.5, 0.3333, 0.1621], ["Ga", 0.6667, 0.6667, 0.1621], ["Ga", 0.8333, 1.0, 0.1621], ["Ga", 0.6667, 0.1667, 0.1621], ["Ga", 0.8333, 0.5, 0.1621], ["Ga", 0.0, 0.8333, 0.1621], ["Ga", 1.0, 0.3333, 0.1621], ["N", 0.0, 0.5, 0.1754], ["N", 0.1667, 0.8333, 0.1754], ["N", 0.0, 0.0, 0.1754], ["N", 0.1667, 0.3333, 0.1754], ["N", 0.3333, 0.6667, 0.1754], ["N", 0.3333, 0.1667, 0.1754], ["N", 0.5, 0.5, 0.1754], ["N", 0.6667, 0.8333, 0.1754], ["N", 0.5, 0.0, 0.1754], ["N", 0.6667, 0.3333, 0.1754], ["N", 0.8333, 0.6667, 0.1754], ["N", 0.8333, 0.1667, 0.1754], ["Ga", 0.0, 0.5, 0.2161], ["Ga", 0.1667, 0.8333, 0.2161], ["Ga", 0.0, 0.0, 0.2161], ["Ga", 0.1667, 0.3333, 0.2161], ["Ga", 0.3333, 0.6667, 0.2161], ["Ga", 0.3333, 0.1667, 0.2161], ["Ga", 0.5, 0.5, 0.2161], ["Ga", 0.6667, 0.8333, 0.2161], ["Ga", 0.5, 0.0, 0.2161], ["Ga", 0.6667, 0.3333, 0.2161], ["Ga", 0.8333, 0.6667, 0.2161], ["Ga", 0.8333, 0.1667, 0.2161], ["N", 0.1667, 0.6667, 0.2294], ["N", 0.3333, 1.0, 0.2294], ["N", 0.1667, 0.1667, 0.2294], ["N", 0.3333, 0.5, 0.2294], ["N", 0.5, 0.8333, 0.2294], ["N", 0.5, 0.3333, 0.2294], ["N", 0.6667, 0.6667, 0.2294], ["N", 0.8333, 1.0, 0.2294], ["N", 0.6667, 0.1667, 0.2294], ["N", 0.8333, 0.5, 0.2294], ["N", 0.0, 0.8333, 0.2294], ["N", 1.0, 0.3333, 0.2294], ["H", 0.3333, 1.0, 0.2507], ["H", 0.1667, 0.1667, 0.2507], ["H", 0.3333, 0.5, 0.2507], ["H", 0.5, 0.8333, 0.2507], ["H", 0.6667, 0.6667, 0.2507], ["H", 0.6667, 0.1667, 0.2507], ["H", 0.8333, 0.5, 0.2507], ["H", 0.0, 0.8333, 0.2507], ["H", 1.0, 0.3333, 0.2507], ["Tb", 0.8965, 0.5324, 0.7981], ["Nb", 0.2809, 0.4405, 0.8767], ["O", 0.6963, 0.3402, 0.6219], ["O", 0.7672, 0.6509, 0.7986], ["O", 0.5329, 0.3835, 0.8111], ["O", 0.0227, 0.605, 0.7587], ["O", 0.1794, 0.8626, 0.9634], ["O", 0.3343, 0.6935, 0.619], ["O", 0.0379, 0.5335, 0.9622], ["O", 0.9904, 0.3903, 0.7236], ["O", 0.693, 0.6383, 0.8556], ["Nb", 0.8448, 0.0532, 0.7674], ["O", 0.967, 0.2336, 0.7801], ["Tb", 0.791, 0.2063, 0.7056], ["O", 0.2734, 0.3134, 0.9014], ["O", 0.0309, 0.5185, 0.9057], ["Nb", 0.5837, 0.5589, 0.8223], ["O", 0.2195, 0.6097, 0.7152], ["O", 0.2034, 0.1299, 0.7329], ["O", 0.285, 0.4057, 0.7581], ["O", 0.4781, 0.9725, 0.9582], ["O", 0.7182, 0.382, 0.77], ["Tb", 0.5159, 0.7992, 0.7744], ["O", 0.4719, 0.2761, 0.7465], ["O", 0.2948, 0.893, 0.7298], ["O", 0.2874, 0.7232, 0.7747], ["O", 0.5172, 0.5146, 0.6249], ["Nb", 0.389, 0.8192, 0.7078], ["O", 0.3309, 0.7949, 0.6704], ["O", 0.7505, 0.2987, 0.9075], ["Nb", 0.6494, 0.6752, 0.6431], ["O", 0.6039, 0.4543, 0.9087], ["O", 0.4855, 0.7467, 0.7304], ["O", 0.9987, 0.258, 0.92], ["O", 0.5115, 0.6479, 0.8024], ["O", 0.025, 0.0023, 0.6239], ["O", 0.0513, 0.8576, 0.7454], ["O", 0.7437, 0.3895, 0.7103], ["O", 0.888, 0.7116, 0.9006], ["Tb", 0.6042, 0.957, 0.649], ["Nb", 0.6131, 0.1464, 0.8825], ["O", 0.5768, 0.7481, 0.6713], ["O", 0.0447, 0.7858, 0.7953], ["Tb", 0.5125, 0.2008, 0.6467], ["O", 0.1456, 0.7959, 0.6254], ["Nb", 0.2043, 0.8367, 0.7704], ["O", 0.9478, 0.9741, 0.7862], ["O", 0.6606, 0.8232, 0.6208], ["O", 0.3455, 0.169, 0.959], ["O", 0.0613, 0.4833, 0.8069], ["Nb", 0.1847, 0.9944, 0.7047], ["Tb", 0.1202, 0.1466, 0.9346], ["O", 0.8399, 0.067, 0.73], ["Tb", 0.9448, 0.2847, 0.8252], ["Nb", 0.6547, 0.4288, 0.7381], ["O", 0.9775, 0.2624, 0.6767], ["Nb", 0.3339, 0.3253, 0.7316], ["O", 0.5273, 0.4926, 0.7201], ["O", 0.0892, 0.3673, 0.8647], ["O", 0.2464, 0.3462, 0.6982], ["O", 0.8127, 0.691, 0.6215], ["Tb", 0.9786, 0.6033, 0.7143], ["O", 0.4722, 0.1543, 0.9138], ["O", 0.4842, 0.02, 0.6232], ["Nb", 0.5277, 0.3288, 0.9397], ["O", 0.5624, 0.9737, 0.7002], ["Tb", 0.1795, 0.4911, 0.9389], ["O", 0.9704, 0.0118, 0.9632], ["O", 0.0884, 0.8032, 0.6906], ["O", 0.09, 0.297, 0.6204], ["O", 0.0371, 0.5223, 0.6186], ["O", 0.6748, 0.023, 0.7832], ["O", 0.6433, 0.749, 0.9113], ["O", 0.1834, 0.3279, 0.963], ["Nb", 0.1326, 0.4375, 0.692], ["O", 0.5342, 0.1486, 0.8493], ["O", 0.7834, 0.1113, 0.6199], ["O", 0.7757, 0.6948, 0.6744], ["O", 0.286, 0.8176, 0.9172], ["O", 0.3306, 0.5898, 0.9009], ["Tb", 0.6619, 0.7207, 0.7127], ["O", 0.4978, 0.4526, 0.961], ["Tb", 0.1583, 0.1963, 0.6482], ["Tb", 0.8874, 0.3156, 0.639], ["O", 0.028, 0.5339, 0.6728], ["O", 0.3447, 0.1046, 0.6851], ["O", 0.3464, 0.9913, 0.7861], ["O", 0.8049, 0.2001, 0.8661], ["O", 0.7366, 0.8252, 0.7578], ["Tb", 0.5668, 0.2072, 0.8034], ["O", 0.6921, 0.1807, 0.6657], ["O", 0.2358, 0.5138, 0.6594], ["O", 0.4146, 0.4843, 0.8496], ["O", 0.6557, 0.3211, 0.9621], ["O", 0.1687, 0.9853, 0.9178], ["Tb", 0.9889, 0.8261, 0.6507], ["O", 0.8506, 0.6593, 0.9605], ["O", 0.3336, 0.1987, 0.6241], ["O", 0.3627, 0.661, 0.9611], ["O", 0.78, 0.3253, 0.8186], ["Nb", 0.1889, 0.6532, 0.6428], ["Tb", 0.0173, 0.6946, 0.9341], ["Nb", 0.7055, 0.6418, 0.8951], ["O", 0.5647, 0.9725, 0.893], ["Nb", 0.8959, 0.797, 0.7713], ["O", 0.7925, 0.6338, 0.7389], ["Tb", 0.4783, 0.7996, 0.9247], ["Nb", 0.3175, 0.9808, 0.9337], ["O", 0.0655, 0.0197, 0.6809], ["Tb", 0.1287, 0.4813, 0.7634], ["Nb", 0.9278, 0.3328, 0.8956]]}, "definitions": "The barrier for holes is the channel's valence edge less the insulator's, and that for electrons is the insulator's conduction edge less the channel's. By our own rule, the glass's valence edge passes over one filled level for every 20 anions, which in oxides usually puts it 0.2 to 0.7 eV under the highest, and with nitrogen can put it further. Its conduction edge passes over up to as many empty levels that are spread over fewer than ten atoms.", "run_times": ["r²SCAN and HSE06 on the channel's crystal in our DFT code (4 atoms): 11 s on 16 vCPUs (Intel Xeon).", "melt, quench and vibrations of the glass with PET-MAD, 6 runs (96 atoms): 1,509 to 1,720 s each on 4 vCPUs (AMD EPYC).", "r²SCAN relaxation of the glass in our DFT code, 6 runs (96 atoms): 305 to 923 s each on 16 vCPUs (Intel Xeon).", "levels of the glass in our DFT code, once with HSE06 and twice with dielectric-dependent PBE0, 6 runs (96 atoms): 294 to 570 s each on 16 vCPUs (Intel Xeon).", "melt and quench of the insulator on the channel with PET-MAD, 10 runs (279 atoms): 774 to 1,708 s each on 16 vCPUs (AMD EPYC).", "r²SCAN relaxation of the stack in our DFT code, 10 runs (369 atoms): 522 to 1,020 s each on 16 vCPUs (Intel Xeon)."]}